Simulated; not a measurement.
{"formula": "C11H20Cl3GaN2", "space_group": "P-1", "property": "electric field gradients and quadrupole couplings", "method": {"name": "r²SCAN+rVV10", "program": "dft", "known_error": "In our tests on 74 crystals, 83 quadrupole couplings of various elements lay typically 10% from the measured ones, and within 25% four times in five, though small ones can be far off."}, "notes": ["The gradients are for atoms at rest. Vzz is the tensor's principal value of largest size. A coupling is the size of eQVzz/h, for the isotope's tabulated quadrupole moment Q (Stone, IAEA, INDC(NDS)-0833, 2021). A site's number counts its element's sites in the structure's order.", "Our tests had no ²H, and no ¹⁴N in a molecule. Where water or a CH₃, NH₃ or NH₄ group turns, a measured coupling is an average, and can be far smaller.", "The remaining notes are on the crystal's structure and ground state.", "In a crystal of molecules, the gap in r²SCAN+rVV10 was typically 35 to 45% narrower than by G₀W₀ in our tests."], "values": {"sites": {"N1": {"Vzz_1e21_V_per_m2": -4.57, "asymmetry": 0.14, "isotope": "14N", "quadrupole_coupling_size_MHz": 2.26, "highest_NQR_line_MHz": 1.77}, "N2": {"Vzz_1e21_V_per_m2": -4.36, "asymmetry": 0.16, "isotope": "14N", "quadrupole_coupling_size_MHz": 2.16, "highest_NQR_line_MHz": 1.7}, "H1": {"Vzz_1e21_V_per_m2": 2.81, "asymmetry": 0.04, "isotope": "2H", "quadrupole_coupling_size_MHz": 0.194, "highest_NQR_line_MHz": 0.147}, "H2": {"Vzz_1e21_V_per_m2": 2.82, "asymmetry": 0.04, "isotope": "2H", "quadrupole_coupling_size_MHz": 0.195, "highest_NQR_line_MHz": 0.148}, "H3": {"Vzz_1e21_V_per_m2": 2.78, "asymmetry": 0.03, "isotope": "2H", "quadrupole_coupling_size_MHz": 0.192, "highest_NQR_line_MHz": 0.145}, "H4": {"Vzz_1e21_V_per_m2": 2.77, "asymmetry": 0.02, "isotope": "2H", "quadrupole_coupling_size_MHz": 0.192, "highest_NQR_line_MHz": 0.145}, "H5": {"Vzz_1e21_V_per_m2": 2.65, "asymmetry": 0.12, "isotope": "2H", "quadrupole_coupling_size_MHz": 0.183, "highest_NQR_line_MHz": 0.143}, "H6": {"Vzz_1e21_V_per_m2": 2.62, "asymmetry": 0.09, "isotope": "2H", "quadrupole_coupling_size_MHz": 0.181, "highest_NQR_line_MHz": 0.14}, "H7": {"Vzz_1e21_V_per_m2": 2.85, "asymmetry": 0.03, "isotope": "2H", "quadrupole_coupling_size_MHz": 0.197, "highest_NQR_line_MHz": 0.149}, "H8": {"Vzz_1e21_V_per_m2": 2.88, "asymmetry": 0.04, "isotope": "2H", "quadrupole_coupling_size_MHz": 0.199, "highest_NQR_line_MHz": 0.151}, "H9": {"Vzz_1e21_V_per_m2": 2.78, "asymmetry": 0.04, "isotope": "2H", "quadrupole_coupling_size_MHz": 0.192, "highest_NQR_line_MHz": 0.146}, "H10": {"Vzz_1e21_V_per_m2": 2.86, "asymmetry": 0.04, "isotope": "2H", "quadrupole_coupling_size_MHz": 0.198, "highest_NQR_line_MHz": 0.15}, "H11": {"Vzz_1e21_V_per_m2": 2.78, "asymmetry": 0.03, "isotope": "2H", "quadrupole_coupling_size_MHz": 0.192, "highest_NQR_line_MHz": 0.146}, "H12": {"Vzz_1e21_V_per_m2": 2.77, "asymmetry": 0.03, "isotope": "2H", "quadrupole_coupling_size_MHz": 0.192, "highest_NQR_line_MHz": 0.145}, "H13": {"Vzz_1e21_V_per_m2": 2.83, "asymmetry": 0.05, "isotope": "2H", "quadrupole_coupling_size_MHz": 0.196, "highest_NQR_line_MHz": 0.149}, "H14": {"Vzz_1e21_V_per_m2": 2.88, "asymmetry": 0.02, "isotope": "2H", "quadrupole_coupling_size_MHz": 0.199, "highest_NQR_line_MHz": 0.15}, "H15": {"Vzz_1e21_V_per_m2": 2.74, "asymmetry": 0.02, "isotope": "2H", "quadrupole_coupling_size_MHz": 0.189, "highest_NQR_line_MHz": 0.143}, "H16": {"Vzz_1e21_V_per_m2": 2.75, "asymmetry": 0.03, "isotope": "2H", "quadrupole_coupling_size_MHz": 0.19, "highest_NQR_line_MHz": 0.144}, "H17": {"Vzz_1e21_V_per_m2": 2.79, "asymmetry": 0.03, "isotope": "2H", "quadrupole_coupling_size_MHz": 0.193, "highest_NQR_line_MHz": 0.146}, "H18": {"Vzz_1e21_V_per_m2": 2.81, "asymmetry": 0.04, "isotope": "2H", "quadrupole_coupling_size_MHz": 0.194, "highest_NQR_line_MHz": 0.147}, "H19": {"Vzz_1e21_V_per_m2": 2.82, "asymmetry": 0.03, "isotope": "2H", "quadrupole_coupling_size_MHz": 0.195, "highest_NQR_line_MHz": 0.147}, "H20": {"Vzz_1e21_V_per_m2": 2.83, "asymmetry": 0.04, "isotope": "2H", "quadrupole_coupling_size_MHz": 0.195, "highest_NQR_line_MHz": 0.149}, "Ga": {"Vzz_1e21_V_per_m2": -7.36, "asymmetry": 0.22, "isotope": "69Ga", "quadrupole_coupling_size_MHz": 30.4, "highest_NQR_line_MHz": 15.3}, "C1": {"Vzz_1e21_V_per_m2": 3.7, "asymmetry": 0.23}, "C2": {"Vzz_1e21_V_per_m2": 0.91, "asymmetry": 0.2}, "C3": {"Vzz_1e21_V_per_m2": 0.83, "asymmetry": 0.52}, "C4": {"Vzz_1e21_V_per_m2": -2.4, "asymmetry": 0.15}, "C5": {"Vzz_1e21_V_per_m2": 3.87, "asymmetry": 0.3}, "C6": {"Vzz_1e21_V_per_m2": 0.72, "asymmetry": 0.2}, "C7": {"Vzz_1e21_V_per_m2": -2.17, "asymmetry": 0.62}, "C8": {"Vzz_1e21_V_per_m2": 1.04, "asymmetry": 0.32}, "C9": {"Vzz_1e21_V_per_m2": -2.1, "asymmetry": 0.68}, "C10": {"Vzz_1e21_V_per_m2": 1.18, "asymmetry": 0.27}, "C11": {"Vzz_1e21_V_per_m2": 1.13, "asymmetry": 0.23}, "Cl1": {"Vzz_1e21_V_per_m2": 16.8, "asymmetry": 0.05, "Vzz_axis": "towards a neighbouring Ga", "isotope": "35Cl", "quadrupole_coupling_size_MHz": 33.3, "highest_NQR_line_MHz": 16.6}, "Cl2": {"Vzz_1e21_V_per_m2": 16.5, "asymmetry": 0.07, "Vzz_axis": "towards a neighbouring Ga", "isotope": "35Cl", "quadrupole_coupling_size_MHz": 32.6, "highest_NQR_line_MHz": 16.3}, "Cl3": {"Vzz_1e21_V_per_m2": 16.4, "asymmetry": 0.06, "Vzz_axis": "towards a neighbouring Ga", "isotope": "35Cl", "quadrupole_coupling_size_MHz": 32.4, "highest_NQR_line_MHz": 16.2}}}, "structure": {"cell": {"a": 9.128, "b": 9.344, "c": 10.21, "alpha": 99.92, "beta": 97.83, "gamma": 117.96}, "sites": [["N", "2i", 0.1584, 0.1777, 0.2755], ["N", "2i", 0.249, 0.001, 0.2524], ["H", "2i", 0.0064, 0.2265, 0.0545], ["H", "2i", 0.0475, 0.6266, 0.5981], ["H", "2i", 0.0549, 0.6399, 0.8531], ["H", "2i", 0.06, 0.2871, 0.4886], ["H", "2i", 0.0891, 0.8727, 0.7536], ["H", "2i", 0.1108, 0.7464, 0.1735], ["H", "2i", 0.1638, 0.4277, 0.1607], ["H", "2i", 0.1766, 0.472, 0.4369], ["H", "2i", 0.214, 0.8026, 0.4221], ["H", "2i", 0.28, 0.6749, 0.3281], ["H", "2i", 0.3048, 0.6964, 0.0729], ["H", "2i", 0.3315, 0.8845, 0.0376], ["H", "2i", 0.3412, 0.6734, 0.6451], ["H", "2i", 0.4011, 0.5267, 0.3958], ["H", "2i", 0.428, 0.4915, 0.227], ["H", "2i", 0.4042, 0.8182, 0.805], ["H", "2i", 0.4004, 0.8846, 0.6532], ["H", "2i", 0.4292, 0.8885, 0.4071], ["H", "2i", 0.4849, 0.8886, 0.1676], ["H", "2i", 0.4278, 0.4994, 0.6363], ["Ga", "2i", 0.137, 0.1655, 0.782], ["C", "2i", 0.0365, 0.2402, 0.2697], ["C", "2i", 0.0391, 0.319, 0.1509], ["C", "2i", 0.0593, 0.35, 0.4081], ["C", "2i", 0.1066, 0.0123, 0.2471], ["C", "2i", 0.245, 0.8385, 0.2217], ["C", "2i", 0.2953, 0.8, 0.3537], ["C", "2i", 0.3346, 0.272, 0.3008], ["C", "2i", 0.3489, 0.8285, 0.1196], ["C", "2i", 0.392, 0.1598, 0.2872], ["C", "2i", 0.4372, 0.4568, 0.3235], ["C", "2i", 0.4296, 0.8037, 0.7033], ["Cl", "2i", 0.1847, 0.4224, 0.8044], ["Cl", "2i", 0.2379, 0.1069, 0.6086], ["Cl", "2i", 0.288, 0.1664, 0.9687]], "relaxed_in": "r²SCAN+rVV10", "starting_structure": "a measured one from the Crystallography Open Database"}, "ground_state": {"method": "r²SCAN+rVV10", "program": "dft", "energy_above_hull_meV_per_atom": 102, "magnetic_order": "none"}, "notes_on_the_results": {"notes": ["By Löwdin's projections, Cl1's p orbital along the axis of Vzz holds 1.64 electrons, and the two across it 1.92 each on average; Cl2's p orbital along the axis of Vzz holds 1.64 electrons, and the two across it 1.92 each on average; Cl3's p orbital along the axis of Vzz holds 1.64 electrons, and the two across it 1.92 each on average. These counts move charge from anions to cations, so they compare only between sites with like neighbours, and to about 0.03 electron. In our tests such counts followed large changes of a gradient, but not always those of about 10%.", "The remaining notes are on the crystal's structure and ground state.", "Its volume ends 8% smaller than in the measured structure from which it began. The calculation leaves out thermal and zero-point expansion."]}, "run_times": {"this_property": ["r²SCAN+rVV10 single point with electric field gradients (74 atoms, 60 k-points): 48 s on 16 vCPUs (Intel Xeon).", "r²SCAN+rVV10 single point (74 atoms, 60 k-points): 26 s on 16 vCPUs (AMD EPYC).", "Together these used 20 vCPU-minutes."]}}